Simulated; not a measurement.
{"formula": "CsTlSnBr6", "space_group": "P312", "property": "relaxed structure and formation energy", "method": {"name": "r²SCAN+rVV10", "program": "our DFT code"}, "notes": ["A learned potential took the relaxation's first steps, and DFT finished it. No distortion of lower symmetry was looked for, except any that an order of spins or orbitals brings, so the crystal may be unstable against one.", "The values with spin–orbit coupling rest on a further run, with no atom moved. All the others leave it out. In our tests on six compounds, our DFT code and VASP differed by 0.01 eV per atom on average in the coupling's effect on the formation energy.", "The hull is built from a list of measured and predicted phases of these elements, in the same method. Most of those were relaxed by a learned potential and then loosely by DFT, which in a few left the potential's cell as it was.", "Without spin–orbit coupling, which lowers free atoms of Tl, Pb, Bi and Po, the cohesive energy is too high.", "The formation energy is relative to bcc Cs, hcp Tl, grey Sn and solid Br₂.", "Our list of phases has no other structure of this formula, so none was compared.", "Without spin–orbit coupling, the gap in r²SCAN+rVV10 of a halide of Tl or Pb is typically about 10% too narrow."], "values": {"formation_energy_eV_per_atom": -1.054, "energy_above_hull_meV_per_atom": 123, "cohesive_energy_eV_per_atom": 2.78, "band_gap_eV": 2.0, "gap_is_direct": false, "least_direct_gap_eV": 2.16, "density_g_per_cm3": 4.11, "volume_Å3_per_atom": 41.98, "magnetic_order": "none", "formation_energy_with_spin_orbit_eV_per_atom": -1.032, "band_gap_with_spin_orbit_eV": 1.95, "least_direct_gap_with_spin_orbit_eV": 2.1, "dimensions_of_bonding": 3, "is_polar": false, "nearest_neighbours_Å": {"Sn–Br": 2.62, "Tl–Br": 3.29, "Cs–Br": 3.56}, "neighbours": {"Cs": "6 Br at 3.56 Å [CsBr₆ octahedron, angles 76 to 96°]", "Tl": "6 Br at 3.29 Å", "Sn": "6 Br at 2.62 Å [SnBr₆ octahedron]", "Br": "1 Sn at 2.62 Å, 1 Tl at 3.29 Å and 1 Cs at 3.56 Å"}, "lowest_mixture_of_other_formulas": [{"formula": "Cs2SnBr6", "space_group": "Fm-3m", "share_of_atoms": 0.5, "formation_energy_eV_per_atom": -1.459, "structure_is_from": "the Materials Project"}, {"formula": "Tl2SnBr6", "space_group": "P2_1/c", "share_of_atoms": 0.5, "formation_energy_eV_per_atom": -0.897, "structure_is_from": "Alexandria"}], "energy_above_that_mixture_meV_per_atom": 123}, "structure": {"cell": {"a": 7.997, "c": 6.821}, "sites": [["Cs", "1a", 0, 0, 0], ["Tl", "1d", "1/3", "2/3", 0.5], ["Sn", "1f", "2/3", "1/3", 0.5], ["Br", "6l", 0.4051, 0.0617, 0.7241]], "relaxed_in": "r²SCAN+rVV10", "before_relaxation": {"source": "a calculated one from the Alexandria database", "space_group": "P312", "cell": {"a": 8.103, "c": 7.321}, "sites": [["Cs", "1a", 0, 0, 0], ["Tl", "1d", "1/3", "2/3", 0.5], ["Sn", "1f", "2/3", "1/3", 0.5], ["Br", "6l", 0.4038, 0.0624, 0.7115]]}}, "notes_on_the_results": {"notes": ["Through its 6 Br, Tl shares edges with 3 Sn. Through its 6 Br, Sn shares edges with 3 Tl. That count leaves out Cs.", "No moments survive from a start with parallel spins.", "The band gap is indirect, from a point near k = (0.33, 0.33, 0.29) to Γ. The least direct gap lies at a point near k = (0.33, 0.33, 0.34). Here k is in the reciprocal axes of the conventional cell."], "on_the_method": {"known_error": "On compounds with a large volume per atom in our tests, it missed measured formation enthalpies by 0.06 eV per atom and volumes by 1.7% on average. Its competing phases and elements may have used any of our builds. Put on one zero, their energies agreed within 0.13 meV per atom in nine of ten, but about one magnetic run in fifty ended in another state."}}, "run_times": {"relaxation_and_ground_state": ["The learned potential PET-MAD, first guess at the structure, which DFT may not use (9 atoms): 10 s on 4 vCPUs (AMD EPYC).", "Our DFT code, r²SCAN+rVV10 single point, 2 runs (9 atoms): 12 s (3×3×3 k-mesh) and 26 s (36 k-points, spin-polarised) on 4 vCPUs (Intel Xeon).", "Our DFT code, r²SCAN+rVV10 relaxation, 2 runs (9 atoms, 36 k-points): 19 s (2 steps) and 23 s (6 steps) on 4 vCPUs (Intel Xeon).", "Our DFT code, r²SCAN+rVV10 relaxation (9 atoms, 150 k-points, 2 steps): 20 s on 16 vCPUs (Intel Xeon).", "Our DFT code, r²SCAN+rVV10 single point with band energies, 2 runs (9 atoms, 36 k-points): 16 s (bands at 10 k-points) and 31 s (bands at 39 k-points) on 4 vCPUs (Intel Xeon).", "Our DFT code, r²SCAN+rVV10+SOC single point with band energies (9 atoms, 3×3×3 k-mesh, bands at 11 k-points): 17 s on 16 vCPUs (Intel Xeon).", "Together these used 19 vCPU-minutes."]}}